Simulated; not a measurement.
{"pair": "Cr–Ir", "atomic_numbers": [24, 77], "series": ["Short-range repulsion between Cr and another atom", "Short-range repulsion between Ir and another atom"], "about": "The energy of two neutral atoms as they're pushed together, over that of the separate atoms in the same method. It sets how an ion scatters and slows in plasma etching, sputtering and implantation. Each value is that of the lowest electronic state found with the nuclei at rest. A real collision can be too fast to stay in that state, and can eject electrons, and in a solid the neighbours change the last few eV.", "method": "All-electron calculations in PySCF, spin-unrestricted, with scalar relativity (spin-free X2C), Gaussian nuclei, density fitting and no spin–orbit coupling. The basis is Dyall's uncontracted all-electron triple-zeta one, to which we added even-tempered diffuse functions, and d and f functions in its gaps. It has no counterpoise correction. Of the functionals, r²SCAN is the main one, and only ωB97M-V has a term for dispersion.", "search": "At each distance r²SCAN searched the spins and the numbers of filled σ, π, δ and φ orbitals, in the like double-zeta basis, with real orbitals and the symmetry C2v. It moved one electron at a time, tried the neighbouring distances' configurations and orbitals, and tried opposite spins on the two atoms. The other methods ranked up to twelve of its configurations within 2 eV of its lowest, in that basis. Its own lowest few and each of theirs were then run in the triple-zeta basis, where each method gives its lowest. They all start from r²SCAN's orbitals, so they can miss a state that it puts higher or lacks, as where Hartree–Fock would part the two spins further, or slide into another of the same symmetry. No solution's stability was tested, so one may be a saddle point, and too high. For each free atom, up to eight within 2 eV were run in every method. A d-block atom was also run from every high-spin filling of its s and d orbitals, and of their hybrids. Under about 100 eV, Hartree–Fock then made a like search of its own for the pair, and gives the lower of its two results. MP2 and CCSD(T) weren't run on that search's states.", "correlated_methods": "CCSD(T) is unrestricted MP2 in the triple-zeta basis, plus the difference between CCSD(T) and MP2 in the double-zeta one, without its highest empty orbitals. For the pair it's the lowest over the configurations that are lowest in r²SCAN, ωB97M-V or MP2. A run with an amplitude over 0.6 has broken down, and isn't counted, for the pair or for an atom. CCSD(T) also needs the same Hartree–Fock determinant in both bases. So under 100 eV it isn't given where a jump in the difference between their MP2 correlation energies suggests otherwise, as at about 0.2% of points. MP2 and CCSD(T) correlate the outer 45 of the 101 electrons, and are given only at distances where a gap still lies between those and the rest. In MP2 tests of four heavy pairs that freeze shallow shells, that raised the repulsion by up to 4% at 20 to 110 eV, and by up to 16% at a few eV.", "formulas": "ZBL, Kr–C and Molière aren't calculations of this pair. They're the general screened Coulomb formulas that simulators of sputtering and implantation use, with the last two on Firsov's screening length, as in SDTrimSP's manual (Mutzke et al., report IPP 2019-02).", "numerical_checks": "A sample of 89 pairs was searched again, about twice as widely. Atoms with open d shells are the hardest to search, and there is one such atom in 39 of those pairs, and two in 14. Of the sample's 1845 distances, the second search was over 0.05 eV lower at 5 (at worst by 0.08 eV, for Mg–La at 2.2 Å, or 4% of its energy of 2.11 eV), and the first at 4 (at worst by 0.12 eV, for Br–Zr at 2 Å, or 7.1% of its energy of -1.67 eV). At 24 test geometries of 12 pairs, a much finer grid, exact integrals on the same density, and dropping fewer nearly dependent functions each moved r²SCAN's repulsion by at most 0.004 eV, and at most 0.7%.", "lab_check": "This sort of pair hasn't been checked against measurements, which we have only for pairs of noble gases. Pairs of noble gases missed our check against 26 curves of 14 pairs, which were fitted to the scattering of fast beams between 1954 and 1974, and mostly come from one review (Leonas, Sov. Phys. Usp. 15, 266 (1973)). At the middles of those curves, from 0.4 to 78 eV, r²SCAN's closest approach is off by a mean 5.4% (the mark was 5%, the signed mean is +3.7% and the worst 13%), CCSD(T)'s by 5.4% and the ZBL formula's by 9.7%. In its changes between pairs, of a mean 0.61 Å, r²SCAN is off by 21% (the mark was a third), with the right sign in 219 of the 222 over 0.1 Å.", "doubts": ["All the methods lack spin–orbit coupling, which is strong in Ir. In rough tests of six pairs with W, Pt, Pb or Bi (smeared r²SCAN without spin, in the double-zeta basis), it raised the repulsion by 8 to 48% at 2 to 5 eV, and moved it by up to 5% near 35 eV, and by at most 0.6% over 200 eV. So the last few eV are probably too low, and the free atom's spin needn't be the real one's.", "Some of these results are doubtful; see the notes after them."], "free_atoms_in_r²SCAN": {"Cr": {"spin": 6, "highest_filled_level_eV": -3.82}, "Ir": {"spin": 3, "highest_filled_level_eV": -5.71}}, "energies_eV": [{"distance_Å": 0.3, "r²SCAN": 10211.8, "LDA": 10190.5, "PBE0": 10206.7, "ωB97M-V": 10210.9, "Hartree–Fock": 10219.0, "ZBL": 11073.4, "Kr–C": 10229.1, "Molière": 10952.5}, {"distance_Å": 0.35, "r²SCAN": 6796.1, "LDA": 6777.7, "PBE0": 6792.1, "ωB97M-V": 6795.6, "Hartree–Fock": 6804.0, "ZBL": 7403.3, "Kr–C": 6806.7, "Molière": 7635.5}, {"distance_Å": 0.4, "r²SCAN": 4620.1, "LDA": 4605.1, "PBE0": 4617.3, "ωB97M-V": 4619.6, "Hartree–Fock": 4627.3, "MP2": 4616.1, "CCSD(T)": 4618.9, "ZBL": 5123.7, "Kr–C": 4678.7, "Molière": 5486.9}, {"distance_Å": 0.45, "r²SCAN": 3230.0, "LDA": 3217.5, "PBE0": 3227.9, "ωB97M-V": 3229.7, "Hartree–Fock": 3236.1, "MP2": 3225.6, "CCSD(T)": 3228.3, "ZBL": 3645.5, "Kr–C": 3301.4, "Molière": 4028.6}, {"distance_Å": 0.5, "r²SCAN": 2323.2, "LDA": 2312.5, "PBE0": 2321.7, "ωB97M-V": 2323.5, "Hartree–Fock": 2328.4, "MP2": 2319.1, "CCSD(T)": 2322.0, "ZBL": 2652.6, "Kr–C": 2380.7, "Molière": 3005.0}, {"distance_Å": 0.6, "r²SCAN": 1267.2, "LDA": 1259.2, "PBE0": 1266.4, "ωB97M-V": 1268.0, "Hartree–Fock": 1273.3, "MP2": 1263.4, "CCSD(T)": 1266.5, "ZBL": 1480.1, "Kr–C": 1304.1, "Molière": 1728.9}, {"distance_Å": 0.7, "r²SCAN": 701.3, "LDA": 695.0, "PBE0": 700.8, "ωB97M-V": 701.8, "Hartree–Fock": 706.6, "MP2": 697.5, "CCSD(T)": 700.1, "ZBL": 870.4, "Kr–C": 753.3, "Molière": 1026.1}, {"distance_Å": 0.8, "r²SCAN": 395.3, "LDA": 390.5, "PBE0": 395.1, "ωB97M-V": 395.7, "Hartree–Fock": 400.3, "MP2": 391.8, "CCSD(T)": 394.4, "ZBL": 532.2, "Kr–C": 452.2, "Molière": 622.2}, {"distance_Å": 0.9, "r²SCAN": 229.3, "LDA": 225.2, "PBE0": 229.3, "ωB97M-V": 229.8, "Hartree–Fock": 234.7, "MP2": 226.1, "CCSD(T)": 228.8, "ZBL": 335.6, "Kr–C": 279.3, "Molière": 383.5}, {"distance_Å": 1.0, "r²SCAN": 135.5, "LDA": 131.8, "PBE0": 135.7, "ωB97M-V": 136.0, "Hartree–Fock": 141.5, "MP2": 132.2, "CCSD(T)": 135.2, "ZBL": 217.1, "Kr–C": 176.1, "Molière": 239.3}, {"distance_Å": 1.1, "r²SCAN": 80.17, "LDA": 76.42, "PBE0": 80.27, "ωB97M-V": 80.58, "Hartree–Fock": 86.73, "MP2": 76.9, "CCSD(T)": 79.99, "ZBL": 143.6, "Kr–C": 112.8, "Molière": 150.8}, {"distance_Å": 1.2, "r²SCAN": 46.34, "LDA": 42.81, "PBE0": 46.59, "ωB97M-V": 46.88, "Hartree–Fock": 53.32, "MP2": 43.05, "CCSD(T)": 46.17, "ZBL": 96.87, "Kr–C": 73.14, "Molière": 95.87}, {"distance_Å": 1.3, "r²SCAN": 25.79, "LDA": 22.41, "PBE0": 26.2, "ωB97M-V": 26.47, "Hartree–Fock": 33.23, "MP2": 22.4, "CCSD(T)": 25.69, "ZBL": 66.53, "Kr–C": 47.87, "Molière": 61.36}, {"distance_Å": 1.4, "r²SCAN": 13.49, "LDA": 10.24, "PBE0": 14.05, "ωB97M-V": 14.34, "Hartree–Fock": 21.31, "MP2": 10.09, "CCSD(T)": 13.42, "ZBL": 46.45, "Kr–C": 31.57, "Molière": 39.51}, {"distance_Å": 1.5, "r²SCAN": 6.23, "LDA": 3.112, "PBE0": 6.916, "ωB97M-V": 7.243, "Hartree–Fock": 14.22, "MP2": 3.343, "CCSD(T)": 6.221, "ZBL": 32.92, "Kr–C": 20.95, "Molière": 25.57}, {"distance_Å": 1.6, "r²SCAN": 2.041, "LDA": -0.965, "PBE0": 2.821, "ωB97M-V": 3.194, "Hartree–Fock": 9.871, "MP2": -0.862, "CCSD(T)": 2.097, "ZBL": 23.65, "Kr–C": 13.97, "Molière": 16.62}, {"distance_Å": 1.8, "r²SCAN": -1.504, "LDA": -4.276, "PBE0": -0.638, "ωB97M-V": -0.213, "Hartree–Fock": 5.119, "MP2": -1.607, "CCSD(T)": -1.395, "ZBL": 12.65, "Kr–C": 6.291, "Molière": 7.103}, {"distance_Å": 2.0, "r²SCAN": -2.264, "LDA": -4.684, "PBE0": -1.586, "ωB97M-V": -1.276, "Hartree–Fock": 2.33, "MP2": -1.346, "CCSD(T)": -2.212, "ZBL": 7.038, "Kr–C": 2.871, "Molière": 3.074}], "closest_approach": {"about": "The turning point of a head-on collision with that energy in the centre-of-mass frame, by interpolating each method's energies.", "values": [{"energy_eV": 1, "distance_Å": {"r²SCAN": 1.638, "LDA": 1.544, "PBE0": 1.675, "ωB97M-V": 1.699, "MP2": 1.539, "CCSD(T)": 1.641, "ZBL": 2.738, "Kr–C": 2.273, "Molière": 2.272}, "formulas'_errors_in_%_of_r²SCAN's_distance": {"ZBL": 67.2, "Kr–C": 38.8, "Molière": 38.7}, "of_the_methods_but_Hartree–Fock": {"spread_in_%_of_r²SCAN's_distance": 9.8, "against_ZBL": "all stop the atoms closer together"}}, {"energy_eV": 3, "distance_Å": {"r²SCAN": 1.571, "LDA": 1.502, "PBE0": 1.594, "ωB97M-V": 1.607, "Hartree–Fock": 1.939, "MP2": 1.506, "CCSD(T)": 1.572, "ZBL": 2.31, "Kr–C": 1.989, "Molière": 2.006}, "formulas'_errors_in_%_of_r²SCAN's_distance": {"ZBL": 47.1, "Kr–C": 26.6, "Molière": 27.7}, "of_the_methods_but_Hartree–Fock": {"spread_in_%_of_r²SCAN's_distance": 6.7, "against_ZBL": "all stop the atoms closer together"}}, {"energy_eV": 10, "distance_Å": {"r²SCAN": 1.441, "LDA": 1.403, "PBE0": 1.45, "ωB97M-V": 1.454, "Hartree–Fock": 1.596, "MP2": 1.401, "CCSD(T)": 1.441, "ZBL": 1.879, "Kr–C": 1.683, "Molière": 1.719}, "formulas'_errors_in_%_of_r²SCAN's_distance": {"ZBL": 30.3, "Kr–C": 16.8, "Molière": 19.3}, "of_the_methods_but_Hartree–Fock": {"spread_in_%_of_r²SCAN's_distance": 3.7, "against_ZBL": "all stop the atoms closer together"}}, {"energy_eV": 30, "distance_Å": {"r²SCAN": 1.275, "LDA": 1.257, "PBE0": 1.277, "ωB97M-V": 1.279, "Hartree–Fock": 1.322, "MP2": 1.257, "CCSD(T)": 1.274, "ZBL": 1.528, "Kr–C": 1.412, "Molière": 1.463}, "formulas'_errors_in_%_of_r²SCAN's_distance": {"ZBL": 19.8, "Kr–C": 10.8, "Molière": 14.8}, "of_the_methods_but_Hartree–Fock": {"spread_in_%_of_r²SCAN's_distance": 1.7, "against_ZBL": "all stop the atoms closer together"}}, {"energy_eV": 100, "distance_Å": {"r²SCAN": 1.058, "LDA": 1.051, "PBE0": 1.058, "ωB97M-V": 1.059, "Hartree–Fock": 1.071, "MP2": 1.052, "CCSD(T)": 1.058, "ZBL": 1.192, "Kr–C": 1.128, "Molière": 1.191}, "formulas'_errors_in_%_of_r²SCAN's_distance": {"ZBL": 12.6, "Kr–C": 6.6, "Molière": 12.5}, "of_the_methods_but_Hartree–Fock": {"spread_in_%_of_r²SCAN's_distance": 0.7, "against_ZBL": "all stop the atoms closer together"}}, {"energy_eV": 300, "distance_Å": {"r²SCAN": 0.85, "LDA": 0.847, "PBE0": 0.85, "ωB97M-V": 0.85, "Hartree–Fock": 0.853, "MP2": 0.848, "CCSD(T)": 0.85, "ZBL": 0.925, "Kr–C": 0.885, "Molière": 0.952}, "formulas'_errors_in_%_of_r²SCAN's_distance": {"ZBL": 8.8, "Kr–C": 4.1, "Molière": 12.0}, "of_the_methods_but_Hartree–Fock": {"spread_in_%_of_r²SCAN's_distance": 0.3, "against_ZBL": "all stop the atoms closer together"}}, {"energy_eV": 1000, "distance_Å": {"r²SCAN": 0.64, "LDA": 0.639, "PBE0": 0.64, "ωB97M-V": 0.64, "Hartree–Fock": 0.641, "MP2": 0.639, "CCSD(T)": 0.64, "ZBL": 0.673, "Kr–C": 0.647, "Molière": 0.705}, "formulas'_errors_in_%_of_r²SCAN's_distance": {"ZBL": 5.2, "Kr–C": 1.2, "Molière": 10.2}, "of_the_methods_but_Hartree–Fock": {"spread_in_%_of_r²SCAN's_distance": 0.2, "against_ZBL": "all stop the atoms closer together"}}, {"energy_eV": 3000, "distance_Å": {"r²SCAN": 0.4609, "LDA": 0.4603, "PBE0": 0.4608, "ωB97M-V": 0.4609, "Hartree–Fock": 0.4612, "MP2": 0.4607, "CCSD(T)": 0.4608, "ZBL": 0.4803, "Kr–C": 0.4643, "Molière": 0.5}, "formulas'_errors_in_%_of_r²SCAN's_distance": {"ZBL": 4.2, "Kr–C": 0.7, "Molière": 8.5}, "of_the_methods_but_Hartree–Fock": {"spread_in_%_of_r²SCAN's_distance": 0.1, "against_ZBL": "all stop the atoms closer together"}}]}, "momentum_transfer_cross_section": {"about": "The classical scattering integral of 1 − cos θ over the impact area, at that energy in the centre-of-mass frame, by our own quadrature. A calculated curve counts only where it's positive, so the pair's attraction is left out. The nuclear stopping is the energy that the moving atom loses to one at rest, integrated over the impact area, and so is that area times half its loss in a head-on collision. It's for the elements' mean masses, and leaves out electronic stopping.", "values": [{"energy_eV": 100, "area_Å²": {"r²SCAN": 3.99, "LDA": 3.93, "PBE0": 3.99, "ωB97M-V": 3.99, "MP2": 3.94, "CCSD(T)": 3.99, "ZBL": 5.17, "Kr–C": 4.58, "Molière": 5.04}, "formulas'_errors_in_%_of_r²SCAN's_area": {"ZBL": 29.7, "Kr–C": 14.9, "Molière": 26.3}, "nuclear_stopping": {"Cr on Ir": {"energy_in_the_laboratory_eV": 127, "eV_Å²": {"r²SCAN": 170.0, "ZBL": 220.0}}, "Ir on Cr": {"energy_in_the_laboratory_eV": 470, "eV_Å²": {"r²SCAN": 628.0, "ZBL": 814.0}}}}, {"energy_eV": 300, "area_Å²": {"r²SCAN": 2.65, "LDA": 2.64, "PBE0": 2.65, "ωB97M-V": 2.65, "MP2": 2.64, "CCSD(T)": 2.65, "ZBL": 3.19, "Kr–C": 2.9, "Molière": 3.31}, "formulas'_errors_in_%_of_r²SCAN's_area": {"ZBL": 20.2, "Kr–C": 9.5, "Molière": 24.9}, "nuclear_stopping": {"Cr on Ir": {"energy_in_the_laboratory_eV": 381, "eV_Å²": {"r²SCAN": 339.0, "ZBL": 407.0}}, "Ir on Cr": {"energy_in_the_laboratory_eV": 1409, "eV_Å²": {"r²SCAN": 1250.0, "ZBL": 1510.0}}}}, {"energy_eV": 1000, "area_Å²": {"r²SCAN": 1.55, "LDA": 1.54, "PBE0": 1.55, "ωB97M-V": 1.55, "MP2": 1.55, "CCSD(T)": 1.55, "ZBL": 1.75, "Kr–C": 1.61, "Molière": 1.9}, "formulas'_errors_in_%_of_r²SCAN's_area": {"ZBL": 12.8, "Kr–C": 4.2, "Molière": 22.9}, "nuclear_stopping": {"Cr on Ir": {"energy_in_the_laboratory_eV": 1271, "eV_Å²": {"r²SCAN": 660.0, "ZBL": 744.0}}, "Ir on Cr": {"energy_in_the_laboratory_eV": 4697, "eV_Å²": {"r²SCAN": 2440.0, "ZBL": 2750.0}}}}, {"energy_eV": 3000, "area_Å²": {"r²SCAN": 0.852, "LDA": 0.85, "PBE0": 0.852, "ωB97M-V": 0.852, "MP2": 0.852, "CCSD(T)": 0.852, "ZBL": 0.927, "Kr–C": 0.863, "Molière": 1.02}, "formulas'_errors_in_%_of_r²SCAN's_area": {"ZBL": 8.8, "Kr–C": 1.3, "Molière": 19.6}, "nuclear_stopping": {"Cr on Ir": {"energy_in_the_laboratory_eV": 3812, "eV_Å²": {"r²SCAN": 1090.0, "ZBL": 1180.0}}, "Ir on Cr": {"energy_in_the_laboratory_eV": 14090, "eV_Å²": {"r²SCAN": 4020.0, "ZBL": 4380.0}}}}]}, "electronic_states": {"about": "In r²SCAN. The screening is the energy as a share of the bare nuclei's repulsion. The spin is the excess of electrons with one spin over those with the other, or 2S. Where S² is well over S(S + 1), the determinant mixes several spin states, and its spin needn't be the true ground state's. Other methods' spins are given where their lowest configuration's differs. A dipole is positive if the second atom's end is. The next configuration's energy is over the lowest's, and is given only where one that was run lies within 1 eV. It has to differ in its numbers of σ, π, δ or φ electrons, or of doubly filled orbitals.", "values": [{"distance_Å": 0.3, "screening": 0.115, "electrons": "35 σ, 42 π, 20 δ, 4 φ", "spin": 3, "S²": 3.77, "highest_filled_level_eV": -5.57, "dipole_D": 0.03, "starts_tried": 16}, {"distance_Å": 0.35, "screening": 0.0894, "electrons": "35 σ, 42 π, 20 δ, 4 φ", "spin": 3, "S²": 3.76, "highest_filled_level_eV": -6.15, "dipole_D": 0.55, "starts_tried": 15}, {"distance_Å": 0.4, "screening": 0.0694, "electrons": "36 σ, 41 π, 20 δ, 4 φ", "spin": 1, "S²": 0.76, "highest_filled_level_eV": -3.61, "dipole_D": -2.3, "next_configuration_eV": 1.0, "starts_tried": 15}, {"distance_Å": 0.45, "screening": 0.0546, "electrons": "37 σ, 40 π, 20 δ, 4 φ", "spin": 1, "S²": 0.75, "highest_filled_level_eV": -3.73, "dipole_D": 0.76, "next_configuration_eV": 0.39, "starts_tried": 18}, {"distance_Å": 0.5, "screening": 0.0437, "electrons": "36 σ, 42 π, 19 δ, 4 φ", "spin": 3, "S²": 3.76, "highest_filled_level_eV": -3.64, "dipole_D": -1.24, "spin_in_other_methods": {"LDA": 1, "Hartree–Fock": 5, "MP2": 1, "CCSD(T)": 1}, "next_configuration_eV": 0.19, "starts_tried": 28}, {"distance_Å": 0.6, "screening": 0.0286, "electrons": "37 σ, 42 π, 18 δ, 4 φ", "spin": 5, "S²": 8.75, "highest_filled_level_eV": -3.76, "dipole_D": -0.69, "next_configuration_eV": 0.77, "starts_tried": 24}, {"distance_Å": 0.7, "screening": 0.0184, "electrons": "38 σ, 42 π, 17 δ, 4 φ", "spin": 3, "S²": 3.79, "highest_filled_level_eV": -4.43, "dipole_D": -2.31, "next_configuration_eV": 0.45, "starts_tried": 25}, {"distance_Å": 0.8, "screening": 0.0119, "electrons": "38 σ, 42 π, 17 δ, 4 φ", "spin": 3, "S²": 3.78, "highest_filled_level_eV": -4.22, "dipole_D": -2.02, "next_configuration_eV": 0.81, "starts_tried": 23}, {"distance_Å": 0.9, "screening": 0.00775, "electrons": "38 σ, 42 π, 17 δ, 4 φ", "spin": 3, "S²": 3.79, "highest_filled_level_eV": -4.23, "dipole_D": -2.02, "next_configuration_eV": 0.72, "starts_tried": 23}, {"distance_Å": 1.0, "screening": 0.00509, "electrons": "38 σ, 42 π, 17 δ, 4 φ", "spin": 3, "S²": 3.79, "highest_filled_level_eV": -4.22, "dipole_D": -2.05, "next_configuration_eV": 0.36, "starts_tried": 23}, {"distance_Å": 1.1, "screening": 0.00331, "electrons": "38 σ, 41 π, 18 δ, 4 φ", "spin": 3, "S²": 3.78, "highest_filled_level_eV": -3.38, "dipole_D": -2.19, "next_configuration_eV": 0.11, "starts_tried": 23}, {"distance_Å": 1.2, "screening": 0.00209, "electrons": "39 σ, 40 π, 18 δ, 4 φ", "spin": 3, "S²": 3.76, "highest_filled_level_eV": -3.49, "dipole_D": 0.02, "next_configuration_eV": 0.23, "starts_tried": 47}, {"distance_Å": 1.3, "screening": 0.00126, "electrons": "39 σ, 40 π, 18 δ, 4 φ", "spin": 3, "S²": 3.76, "highest_filled_level_eV": -3.61, "dipole_D": -0.16, "next_configuration_eV": 0.54, "starts_tried": 44}, {"distance_Å": 1.4, "screening": 0.00071, "electrons": "39 σ, 40 π, 18 δ, 4 φ", "spin": 3, "S²": 3.77, "highest_filled_level_eV": -3.73, "dipole_D": -0.29, "next_configuration_eV": 0.81, "starts_tried": 42}, {"distance_Å": 1.5, "screening": 0.000351, "electrons": "39 σ, 40 π, 18 δ, 4 φ", "spin": 3, "S²": 3.78, "highest_filled_level_eV": -3.85, "dipole_D": -0.44, "spin_in_other_methods": {"MP2": 1}, "next_configuration_eV": 0.89, "starts_tried": 39}, {"distance_Å": 1.6, "screening": 0.000123, "electrons": "39 σ, 40 π, 18 δ, 4 φ", "spin": 3, "S²": 3.8, "highest_filled_level_eV": -3.97, "dipole_D": -0.69, "spin_in_other_methods": {"MP2": 1}, "next_configuration_eV": 0.74, "starts_tried": 40}, {"distance_Å": 1.8, "screening": -0.000102, "electrons": "39 σ, 40 π, 18 δ, 4 φ", "spin": 3, "S²": 3.89, "highest_filled_level_eV": -4.13, "dipole_D": -1.66, "spin_in_other_methods": {"MP2": 1}, "next_configuration_eV": 0.31, "starts_tried": 35}, {"distance_Å": 2.0, "screening": -0.00017, "electrons": "39 σ, 40 π, 18 δ, 4 φ", "spin": 3, "S²": 4.25, "highest_filled_level_eV": -4.18, "dipole_D": -2.87, "spin_in_other_methods": {"MP2": 5}, "next_configuration_eV": 0.03, "starts_tried": 40}]}, "convergence_with_the_basis": [{"distance_Å": 0.45, "r²SCAN_eV": {"double_zeta": 3270.1, "triple_zeta": 3230.0, "quadruple_zeta": 3226.4}, "triple_over_quadruple_in_%": 0.1}, {"distance_Å": 0.9, "r²SCAN_eV": {"double_zeta": 235.0, "triple_zeta": 229.3, "quadruple_zeta": 228.0}, "triple_over_quadruple_in_%": 0.5}, {"distance_Å": 1.3, "r²SCAN_eV": {"double_zeta": 26.49, "triple_zeta": 25.79, "quadruple_zeta": 25.64}, "triple_over_quadruple_in_%": 0.6}, {"distance_Å": 1.6, "r²SCAN_eV": {"double_zeta": 2.189, "triple_zeta": 2.041, "quadruple_zeta": 2.011}, "triple_over_quadruple_in_%": 1.5}], "against_VASP": {"about": "How close VASP's PAW files can come. These are other runs than those above: r²SCAN without spin and with Fermi smearing of 0.3 eV, for the pair and its atoms, so that both codes treat spin and occupations alike. The values are free energies. VASP had its PBE-made files, a cubic box of 11 Å and the stated cutoff. Its error is against PySCF with all electrons, and includes those of its frozen cores, its overlapping spheres, its cutoff and its box, and that of PySCF's basis. The box's reached 3.5% in tests with Cs, at 3 eV. VASP's error is given as a percentage only where the all-electron repulsion is over 3 eV. A null is a run that didn't converge or finish, as VASP's may not where its spheres overlap far.", "values": [{"distance_Å": 1.0, "all_electrons_eV": 130.2, "VASP_eV": {"Cr and Ir at 400 eV": 44.32, "Cr_pv and Ir at 400 eV": 80.04, "Cr_sv_GW and Ir_sv_GW at 900 eV": 165.2}, "error_in_%": {"Cr and Ir at 400 eV": -65.9, "Cr_pv and Ir at 400 eV": -38.5, "Cr_sv_GW and Ir_sv_GW at 900 eV": 26.9}}, {"distance_Å": 1.1, "all_electrons_eV": 74.67, "VASP_eV": {"Cr and Ir at 400 eV": 23.47, "Cr_pv and Ir at 400 eV": 43.37, "Cr_sv_GW and Ir_sv_GW at 900 eV": 93.45}, "error_in_%": {"Cr and Ir at 400 eV": -68.6, "Cr_pv and Ir at 400 eV": -41.9, "Cr_sv_GW and Ir_sv_GW at 900 eV": 25.2}}, {"distance_Å": 1.2, "all_electrons_eV": 41.14, "VASP_eV": {"Cr and Ir at 400 eV": 11.25, "Cr_pv and Ir at 400 eV": 22.88, "Cr_sv_GW and Ir_sv_GW at 900 eV": 50.09}, "error_in_%": {"Cr and Ir at 400 eV": -72.7, "Cr_pv and Ir at 400 eV": -44.4, "Cr_sv_GW and Ir_sv_GW at 900 eV": 21.8}}, {"distance_Å": 1.3, "all_electrons_eV": 20.84, "VASP_eV": {"Cr and Ir at 400 eV": 4.428, "Cr_pv and Ir at 400 eV": 11.84, "Cr_sv_GW and Ir_sv_GW at 900 eV": 24.57}, "error_in_%": {"Cr and Ir at 400 eV": -78.7, "Cr_pv and Ir at 400 eV": -43.2, "Cr_sv_GW and Ir_sv_GW at 900 eV": 17.9}}, {"distance_Å": 1.4, "all_electrons_eV": 8.673, "VASP_eV": {"Cr and Ir at 400 eV": 0.533, "Cr_pv and Ir at 400 eV": 5.524, "Cr_sv_GW and Ir_sv_GW at 900 eV": 10.03}, "error_in_%": {"Cr and Ir at 400 eV": -93.8, "Cr_pv and Ir at 400 eV": -36.3, "Cr_sv_GW and Ir_sv_GW at 900 eV": 15.7}}, {"distance_Å": 1.5, "all_electrons_eV": 1.51, "VASP_eV": {"Cr and Ir at 400 eV": -2.093, "Cr_pv and Ir at 400 eV": 1.033, "Cr_sv_GW and Ir_sv_GW at 900 eV": 1.981}}, {"distance_Å": 1.6, "all_electrons_eV": -2.598, "VASP_eV": {"Cr and Ir at 400 eV": -4.053, "Cr_pv and Ir at 400 eV": -2.252, "Cr_sv_GW and Ir_sv_GW at 900 eV": -2.413}}, {"distance_Å": 1.8, "all_electrons_eV": -5.974, "VASP_eV": {"Cr and Ir at 400 eV": -6.193, "Cr_pv and Ir at 400 eV": -5.618, "Cr_sv_GW and Ir_sv_GW at 900 eV": -5.909}}, {"distance_Å": 2.0, "all_electrons_eV": -6.414, "VASP_eV": {"Cr and Ir at 400 eV": -6.461, "Cr_pv and Ir at 400 eV": -6.248, "Cr_sv_GW and Ir_sv_GW at 900 eV": -6.37}}, {"distance_Å": 2.2, "all_electrons_eV": -5.766, "VASP_eV": {"Cr and Ir at 400 eV": -5.772, "Cr_pv and Ir at 400 eV": -5.67, "Cr_sv_GW and Ir_sv_GW at 900 eV": -5.726}}]}, "notes_on_the_results": {"doubts": ["At 2 Å a coupled-cluster amplitude is over 0.25, so one determinant describes the pair poorly, and MP2 and CCSD(T) are less sure there.", "At 1.3, 1.4, 1.5, 1.6 Å MP2 is over 1.5 eV and over 10% from CCSD(T), so its second order isn't enough there."]}, "run_times": ["a free atom's levels in PySCF, in r²SCAN and then Hartree–Fock, to choose its frozen core, 2 runs (1 atoms): 7 to 10 s each on 16 vCPUs (AMD EPYC).", "all-electron runs of a free atom in PySCF: a search of its configurations in r²SCAN, and then LDA, PBE0, ωB97M-V, Hartree–Fock, MP2 and CCSD(T), 2 runs (1 atoms): 36 to 357 s each on 16 vCPUs (AMD EPYC).", "all-electron runs of the pair at each distance in PySCF: a search of its configurations in r²SCAN, and then LDA, PBE0, ωB97M-V, Hartree–Fock, MP2 and CCSD(T) (2 atoms): 19,951 s on 32 vCPUs (AMD EPYC).", "a search of the pair's configurations, in all-electron Hartree–Fock in PySCF (2 atoms): 3,924 s on 32 vCPUs (AMD EPYC).", "all-electron runs of a free atom in PySCF, from each high-spin filling of its s and d orbitals: r²SCAN, LDA, PBE0, ωB97M-V, Hartree–Fock, MP2 and CCSD(T), 2 runs (1 atoms): 90 to 958 s each on 16 vCPUs (AMD EPYC).", "all-electron r²SCAN single points without spin in PySCF, of the pair and its atoms (2 atoms): 509 s on 16 vCPUs (AMD EPYC)."]}